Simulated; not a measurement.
{"formula": "C6H4Br2", "space_group": "P2_1/c", "property": "Bader charges", "method": {"name": "r²SCAN+rVV10, with Bader's analysis of the density", "program": "our DFT code", "known_error": "In our tests on over 100 crystals, our DFT code's and VASP's mean charges of an element differed by 0.01 e in the median, and by about 0.3 e at most, in perchlorates, where our DFT code's match a calculation with all the electrons."}, "notes": ["Sites are numbered by element in the order of the structure's list, and are given only where an element's atoms differ by 0.05 e or more.", "A Bader charge is not an oxidation state: in a salt it's usually smaller, and in an alloy it also counts how the atoms share the space.", "Our own script averages the atoms' charges, and gives any maximum of the density on a bond between two like atoms of a non-metal or metalloid to those atoms.", "The remaining notes are on the crystal's structure and ground state.", "In a crystal of molecules, the gap in r²SCAN+rVV10 was typically 35 to 45% narrower than by G₀W₀ in our tests."], "values": {"mean_charges_e": {"C": -0.03, "H": 0.09, "Br": -0.09}, "charges_of_unlike_sites_e": {"C1": 0.02, "C2": -0.12, "C3": 0.02}, "mean_basin_volumes_Å3": {"C": 10.7, "H": 6.3, "Br": 34.7}}, "structure": {"cell": {"a": 3.932, "b": 5.664, "c": 14.445, "beta": 98.88}, "sites": [["C", "4e", 0.0022, 0.0695, 0.0929], ["C", "4e", 0.1514, 0.6415, 0.5717], ["C", "4e", 0.1512, 0.7131, 0.4798], ["H", "4e", 0.003, 0.1232, 0.1649], ["H", "4e", 0.2689, 0.622, 0.9638], ["Br", "4e", 0.3626, 0.6616, 0.1708]], "relaxed_in": "r²SCAN+rVV10", "starting_structure": "a measured one from the Crystallography Open Database"}, "ground_state": {"method": "r²SCAN+rVV10", "program": "our DFT code", "energy_above_hull_meV_per_atom": 175, "magnetic_order": "none"}, "run_times": {"this_property": ["Our DFT code, r²SCAN+rVV10 single point with Bader charges (24 atoms, 140 k-points): 11 s on 16 vCPUs (AMD EPYC)."]}}